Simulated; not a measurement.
{"formula": "K3PmEr2Te6", "space_group": "C2/m", "property": "band gap", "method": {"name": "HSE06, without phonons or spin–orbit coupling, but for the values that name the coupling", "program": "our DFT code", "known_error": "In our tests on six semiconductors with 4f electrons in the core, HSE06's gap was narrower than the measured one, mostly an edge of absorption, by 0.35 eV on average and by up to 0.6."}, "notes": ["HSE06's band edges were sought on its k-mesh, at points where the ground state's bands lie at or near their edges, and where its own levels pointed to a narrower gap. So a place that symmetry doesn't fix is usually taken from those bands, and is only rough.", "Real 4f levels can lie within the gap, and absorb light below it.", "Coordinates of k are in the reciprocal axes of the conventional cell.", "The remaining notes are on the crystal's structure and ground state.", "Pm and Er are calculated as trivalent, with their 4f electrons held in the core, so those moments and levels are left out. Their PAW files are pslibrary's, regenerated with an added f projector that was set by agreement with VASP.", "The ground state's values with spin–orbit coupling are our DFT code's without it, plus the changes that VASP finds in r²SCAN, since our DFT code can't add it with our PAW files that hold 4f electrons in the core."], "caution": "The crystal's structure or ground state is in some doubt; see the notes after the results.", "values": {"band_gap_eV": 1.91, "gap_type": "indirect", "valence_top_at": "Γ", "conduction_bottom_at": "zone-boundary point k = (0, 1, 0)", "least_direct_gap_eV": 2.59, "least_direct_gap_at": "near k = (0, 0.84, 0)", "band_gap_with_spin_orbit_eV": 1.61, "least_direct_gap_with_spin_orbit_eV": 2.46}, "structure": {"cell": {"a": 7.735, "b": 13.398, "c": 8.502, "beta": 107.67}, "sites": [["K", "2a", 0, 0, 0], ["K", "4g", 0, 0.3361, 0], ["Pm", "2d", 0, 0.5, 0.5], ["Er", "4h", 0, 0.1671, 0.5], ["Te", "4i", 0.2288, 0, 0.7112], ["Te", "8j", 0.2416, 0.3293, 0.7123]], "relaxed_in": "r²SCAN+rVV10", "starting_structure": "a calculated one from the Alexandria database"}, "ground_state": {"method": "r²SCAN+rVV10", "program": "our DFT code", "energy_above_hull_meV_per_atom": 2, "band_gap_eV": 1.55, "band_gap_with_spin_orbit_eV": 1.25, "magnetic_order_without_4f_moments": "none"}, "notes_on_the_results": {"notes": ["The gap with spin–orbit coupling is HSE06's, less the 0.30 eV that the coupling takes from the gap in VASP's r²SCAN on this structure. That is only an estimate, and may be too wide, since VASP's band edges weren't searched for. The least direct gap with it is estimated in the same way. The coupling can't be added in our DFT code, since our PAW files with 4f electrons in the core are only scalar-relativistic.", "The remaining notes are on the crystal's structure and ground state.", "The ground state's band edges weren't searched for again with spin–orbit coupling, so its gap with that may be too wide."]}, "run_times": {"this_property": ["Our DFT code, HSE06 single point with band energies (12 atoms, 3×3×3 k-mesh, bands at 8 k-points): 3.5 min on 16 vCPUs (Intel Xeon)."]}}